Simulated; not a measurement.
{"formula": "Ba2HfF8", "space_group": "Cm", "property": "elastic stiffness", "method": {"name": "r²SCAN, from the stresses under strains of about 1% with the atoms relaxed, at 0 K", "program": "dft", "known_error": "In our tests of r²SCAN on semiconductors and insulators without moments, the bulk modulus was typically 6% from the measured one (167 crystals), and the shear modulus 4%, mostly too high (57)."}, "notes": ["The constants are the independent ones, in Voigt's notation, with x along a and y in the plane of a and b.", "The first three moduli are a polycrystal's, as Hill's means of Reuss's and Voigt's bounds, and they give the sound speeds and the Debye temperature. The hydrostatic bulk modulus is a single crystal's, in the limit of zero pressure. The minimum conductivity is Cahill's estimate of what vibrations alone would carry in the same solid fully disordered, at high temperature, and isn't the crystal's.", "An elastically stable crystal can still have unstable vibrations.", "The values leave out spin–orbit coupling.", "The remaining notes are on the crystal's structure and ground state.", "The gap of a halide in r²SCAN is typically 25 to 35% too narrow, by our tests."], "caution": "Some of these results are doubtful; see the notes after them.", "structure": {"cell": {"a": 6.472, "b": 15.354, "c": 4.185, "beta": 125.24}, "sites": [["Ba", "4b", 0, 0.1666, 0], ["Hf", "2a", 0.4895, 0, 0.0736], ["F", "2a", 0.1767, 0, 0.0805], ["F", "2a", 0.6103, 0, 0.6642], ["F", "4b", 0.0032, 0.271, 0.4946], ["F", "4b", 0.2701, 0.4101, 0.305], ["F", "4b", 0.2982, 0.1046, 0.748]], "relaxed_in": "r²SCAN", "starting_structure": "a calculated one from the Alexandria database"}, "values": {"bulk_modulus_GPa": 53.9, "shear_modulus_GPa": 27.2, "young_modulus_GPa": 69.8, "poisson_ratio": 0.28, "elastically_stable": true, "elastic_constants_GPa": {"C11": 94.5, "C12": 47.9, "C13": 43.0, "C22": 47.6, "C23": 43.2, "C33": 138, "C44": 37.8, "C55": 34.0, "C66": 43.4, "C15": -5.1, "C25": -3.6, "C35": -10.5, "C46": -4.0}, "density_g_per_cm3": 5.92, "hydrostatic_bulk_modulus_GPa": 46.9, "bulk_modulus_bounds_GPa": [46.9, 61.0], "shear_modulus_bounds_GPa": [21.5, 32.8], "universal_anisotropy_index": 2.9, "bulk_over_shear_modulus": 1.99, "young_moduli_along_x_y_z_GPa": [46.2, 19.5, 97.6], "linear_compressibilities_along_x_y_z_per_TPa": [-0.05, 20.2, 1.11], "longitudinal_sound_speed_km_per_s": 3.9, "transverse_sound_speed_km_per_s": 2.14, "mean_sound_speed_km_per_s": 2.39, "debye_temperature_K": 286, "minimum_lattice_thermal_conductivity_W_per_m_K": 0.73}, "ground_state": {"method": "r²SCAN", "program": "dft", "energy_above_hull_meV_per_atom": 59, "magnetic_order": "none"}, "notes_on_the_results": {"notes": ["The crystal is so anisotropic that its polycrystal's shear modulus, and what follows from that, is only a rough guide.", "The remaining notes are on the crystal's structure and ground state.", "The crystal lies 59 meV per atom above another structure of this formula, one built by analogy with a form of Ba₂ZrF₈, in space group Pnma."]}, "run_times": {"this_property": ["r²SCAN relaxation in a fixed cell for the elastic constants, 9 runs (11 atoms, 105 k-points): from 11 s (2 steps) to 18 s (5 steps) on 16 vCPUs (AMD EPYC), summing to 2.2 min."]}}